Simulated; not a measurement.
{"formula": "C5H10N2O7P2", "space_group": "P-1", "property": "orbital make-up of the electronic states", "method": {"name": "r²SCAN+rVV10, with Löwdin's projections of the states", "program": "our DFT code", "known_error": "In our tests on 61 crystals, our DFT code and VASP agreed within 0.05 eV on a centre and 1 point on a share nine times in ten, but another choice of orbitals often changes a share by 10 to 60% of itself, and typically moves a centre by 0.1 eV, or by 0.3 for an early metal's d and 0.7 for a metal's p."}, "notes": ["Our DFT code projects the states on free atoms' orbitals, made orthogonal by Löwdin's method, and our own script averages over energy, so counts and shares are approximate.", "A shell's centre is the mean energy of the middle 80% of its filled states, over all its element's atoms, and its marks are the means around their 10% and 90% points. Its count includes its share of the bonds, so a formally empty shell has one too.", "Energies are from the valence-band top, and states are counted down to −12 eV. A shell may have gaps between its marks, so its centre is a mean and needn't be a level. Weight in a distant band can pull a mark far out, and the centre too.", "The shares of the highest filled and the lowest empty state are means over any states that are degenerate with them. Those within 0.3 eV can differ, since a flatter band nearby can outweigh that state.", "The rest of the states lies in shells that aren't named, such as most elements' outer s, or in no orbital, as between the atoms.", "The remaining notes are on the crystal's structure and ground state.", "In a crystal of molecules, the gap in r²SCAN+rVV10 was typically 35 to 45% narrower than by G₀W₀ in our tests."], "caution": "Some of these results are doubtful; see the notes after them.", "structure": {"cell": {"a": 8.105, "b": 8.303, "c": 8.529, "alpha": 115.55, "beta": 92.33, "gamma": 112.78}, "sites": [["C", "2i", 0.0983, 0.3641, 0.2197], ["C", "2i", 0.2136, 0.1347, 0.0055], ["C", "2i", 0.2273, 0.5893, 0.3254], ["C", "2i", 0.2743, 0.2052, 0.2893], ["C", "2i", 0.3061, 0.0342, 0.0207], ["H", "2i", 0.0137, 0.3251, 0.0947], ["H", "2i", 0.0083, 0.3261, 0.3024], ["H", "2i", 0.117, 0.4132, 0.8999], ["H", "2i", 0.1585, 0.1397, 0.8915], ["H", "2i", 0.2369, 0.5649, 0.5442], ["H", "2i", 0.2793, 0.2654, 0.4306], ["H", "2i", 0.3199, 0.9946, 0.5693], ["H", "2i", 0.3447, 0.9316, 0.9202], ["H", "2i", 0.4071, 0.0223, 0.2504], ["H", "2i", 0.4072, 0.4732, 0.8531], ["P", "2i", 0.0745, 0.7127, 0.357], ["P", "2i", 0.4057, 0.6679, 0.2101], ["O", "2i", 0.0112, 0.6988, 0.1732], ["O", "2i", 0.0838, 0.3887, 0.5828], ["O", "2i", 0.194, 0.9385, 0.4844], ["O", "2i", 0.3159, 0.5612, 0.0109], ["O", "2i", 0.322, 0.6471, 0.499], ["O", "2i", 0.4545, 0.4058, 0.7494], ["O", "2i", 0.5008, 0.1068, 0.7027], ["N", "2i", 0.194, 0.2393, 0.1746], ["N", "2i", 0.3426, 0.0812, 0.1975]], "relaxed_in": "r²SCAN+rVV10", "starting_structure": "a measured one from the Crystallography Open Database"}, "values": {"filled_shells": {"C 2p": {"electrons_per_atom": 2.8, "centre_eV": -5.15, "lower_mark_eV": -9.6, "upper_mark_eV": -0.5}, "H 1s": {"electrons_per_atom": 0.5, "centre_eV": -6.85, "lower_mark_eV": -10.2, "upper_mark_eV": -3.9}, "P 3p": {"electrons_per_atom": 1.4, "centre_eV": -5.72, "lower_mark_eV": -9.8, "upper_mark_eV": -2.5}, "O 2p": {"electrons_per_atom": 5.0, "centre_eV": -3.29, "lower_mark_eV": -7.9, "upper_mark_eV": -0.9}, "N 2p": {"electrons_per_atom": 3.4, "centre_eV": -6.07, "lower_mark_eV": -10.7, "upper_mark_eV": -1.8}}, "shares_within_0.3_eV_of_the_valence_band_top_percent": {"O 2p": 66, "C 2p": 23, "P 3p": 3, "N 2p": 2, "H 1s": 1, "the rest": 6}, "shares_within_0.3_eV_of_the_conduction_band_bottom_percent": {"C 2p": 56, "N 2p": 34, "H 1s": 3, "O 2p": 1, "the rest": 7}, "shares_of_the_highest_filled_state_percent": {"O 2p": 68, "C 2p": 22, "P 3p": 2, "N 2p": 1, "the rest": 6}, "shares_of_the_lowest_empty_state_percent": {"C 2p": 56, "N 2p": 33, "H 1s": 3, "O 2p": 1, "the rest": 7}}, "ground_state": {"method": "r²SCAN+rVV10", "program": "our DFT code", "energy_above_hull_meV_per_atom": 211, "magnetic_order": "none"}, "notes_on_the_results": {"notes": ["What a shell has below the lowest energy that is counted, as in the 2s bands of N, O and F, is left out, so its count can be short. That limit may run through a band here, so the marks and centres of H 1s and N 2p may depend on it."]}, "run_times": {"this_property": ["Our DFT code, r²SCAN+rVV10 single point with density of states (52 atoms, 4×4×4 k-mesh, 576-point k-mesh for the density of states): 1.9 min on 16 vCPUs (AMD EPYC)."]}}